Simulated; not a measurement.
{"fragment": "Mo(CH3NCH2)", "formula": "MoC2H5N", "face": "Mo₅Si₃(110)", "about": "Part of a network of reactions for the thermal atomic layer deposition of Mo5Si3 on itself. The slab was cut from the crystal at rev-vdW-DF2's lattice (a = 9.661, c = 4.905 Å), and is 6.8 Å thick, with its lowest 39% of atoms held and Si outermost. In rev-vdW-DF2 it had the lowest surface energy of 18 endings of 3 low-index faces that aren't polar, each in its smallest cell, at chemical potentials midway between those of the film's equilibria with its two neighbouring solids. In rev-vdW-DF2's tests of this slab with Cl, CO and an adatom, a finer k-mesh than the energies' moved an energy of adsorption by up to 0.01 eV (0.7%), a wider cell (where the site was the same) by 0.010 eV (0.5%), and more held layers by 0.11 eV (5.8%), where the percentages are of those energies' mean size.", "method": "Plane-wave PAW DFT. rev-vdW-DF2 made the structures and vibrations, from starts that learned potentials proposed, and r²SCAN+rVV10, optB88-vdW and RPBE are single points on those structures. optB88-vdW is close kin to rev-vdW-DF2, so their agreement shows little, and RPBE has no dispersion, so it binds large fragments too weakly. A star marks what is adsorbed. Each fragment is alone in its cell on a clean face, where a film that grows is crowded and rough. Energies are electronic, with no zero-point energy unless they say so. The slab is Mo30Si24, with its lowest 21 atoms held, in a cell of 1.01 nm² by 25 Å, with a dipole correction. Its k-mesh is 2×2 shifted for structures and 3×3 for energies, which are extrapolated from a Gaussian smearing of 0.2 eV. Each energy had a search for lower electronic states. rev-vdW-DF2's also tested for a magnet, and the other methods have spin only where it found one. Free molecules and solids were relaxed in rev-vdW-DF2 too, in cells and meshes of their own, and each method has one cutoff for them and the slab. Atoms count as bonded within 1.22 times the sum of their covalent radii plus 0.1 Å, and hollows of different stacking aren't told apart. Wavenumbers are with the slab held still, so by the reduced mass the stretch of a bond to one of its atoms is too low, by up to about half where that atom is much the lighter.", "search": "The learned potential PET-MAD relaxed 112 starts, which were made by docking it at random sites. It then tried 64 changes to the lowest. Another learned potential relaxed 144 more starts. DFT relaxed 5 of the proposed structures.", "known_errors": ["Against 9 binding energies of H, O and small molecules on Ru, Rh and Ir, derived from measurements, the mean absolute error was 0.33 eV (29% of the mean size) in rev-vdW-DF2, 0.49 (43%) in r²SCAN+rVV10, 0.33 (29%) in optB88-vdW and 0.29 (25%) in RPBE. In rev-vdW-DF2, all of them were too strong. RPBE's error is mostly that of NH₃ and two alkanes, which it binds too weakly or not at all. In rev-vdW-DF2, 7 differences between them of over 0.2 eV (0.61 on average) were 25% off, and 100% had the right sign. So rev-vdW-DF2 missed our pass mark (0.2 eV and 25%, with differences under 50% off and 85% right in sign). Trends between faces are barely tested. No measured case had a halogen, a precursor or a large ligand, or was on Mo or a compound.", "In all 26 whole reactions that were checked against tabulated enthalpies (of metal halides, carbonyls and RuO₄), all four methods put the way from the gaseous precursor to the film too far uphill, by a mean 1.6 to 1.9 eV a molecule (47% to 57% of the mean size). Their spread doesn't show this error, and how it's shared among the steps is unknown.", "A random 75 early fragments were searched again, about three times as hard and from another seed. In rev-vdW-DF2 that found a state over 0.1 eV lower (3% of a mean formation energy) in 6 of them, by at most 0.8 eV. The larger ones among them had had about 50 to 65 starts on PET-MAD, where later ones have 112."], "formation_energy_eV": {"reaction": "Mo(solid) + 2 CH4(g) + NH3(g) → Mo(CH3NCH2)* + 3 H2(g)", "rev-vdW-DF2": 2.41, "r²SCAN+rVV10": 2.66, "optB88-vdW": 2.36, "RPBE": 3.51, "range": "1.15 eV, 42% of their mean size (0.30 eV without RPBE)", "signs": "agree"}, "in_rev-vdW-DF2": {"bonded": "Mo to 3 Mo and 3 Si; C to 1 Mo; N to 1 Mo", "bonds_to_the_slab_Å": {"Mo1–Si(s)": [2.39, 2.41, 2.49], "Mo1–Mo(s)": [2.66, 2.88, 3.23], "C2–Mo(s)": [2.24], "N5–Mo(s)": [2.15]}, "own_bonds_Å": {"C2–H3": 1.11, "C2–H4": 1.11, "Mo1–N5": 2.13, "C2–N5": 1.47, "N5–C6": 1.47, "C6–H7": 1.1, "C6–H8": 1.1, "C6–H9": 1.1}, "bader_charge_e": -0.41, "bader_charges_e": {"Mo1": 0.37, "C2": 0.02, "H3": -0.0, "H4": -0.02, "N5": -1.1, "C6": 0.31, "H7": -0.0, "H8": 0.01, "H9": 0.01}, "work_function_eV": {"clean": 4.92, "with_it": 4.25}, "d_band_centre_of_the_bonded_atoms_when_clean_eV": -0.34, "largest_move_of_a_slab_atom_Å": 0.27, "wavenumbers_cm-1": "104 125 158 193 201 230 273 285 372 441 549 599 900 1038 1072 1083 1151 1189 1376 1394 1424 1433 2847 2888 2911 2941 3004", "poses_and_their_eV_above_it_on_the_structures_mesh": [["Mo to 3 Mo and 3 Si; C to 2 Mo; H to 1 Mo", -0.01], ["Mo to 3 Mo and 3 Si; C to 1 Mo; N to 1 Mo", 0.0], ["Mo to 3 Mo and 3 Si; C to 1 Si; N to 1 Mo", 0.02]], "structure_Å": "Mo1 0.00 0.00 0.72; C2 -3.00 -0.26 1.23; H3 -3.89 0.13 1.76; H4 -2.71 -1.21 1.73; N5 -1.91 0.72 1.30; C6 -2.05 1.60 2.48; H7 -2.06 0.99 3.40; H8 -1.21 2.31 2.53; H9 -2.99 2.17 2.43; Mo(s) 0.78 0.50 -2.01; Si(s) -0.84 -1.41 -1.02; Mo(s) 1.86 -2.01 -1.00; Mo(s) -1.76 1.35 -0.75; Si(s) 2.38 0.39 0.10; Si(s) 0.72 2.21 0.06; Mo(s) -3.60 -0.64 -0.90"}, "run_times": ["a search for a fragment's poses with the learned potential PET-MAD (63 atoms): 557 s on 16 vCPUs (AMD EPYC).", "relaxations with a learned potential, and not DFT (63 atoms): 14 s on one shared H100.", "rev-vdW-DF2 relaxation of a slab, 6 runs (54 to 63 atoms): 20 to 246 s each on 16 vCPUs (AMD EPYC, Intel Xeon).", "rev-vdW-DF2 single point on a slab, with a search for lower electronic states, 4 runs (54 to 63 atoms): 17 to 304 s each on 16 vCPUs (AMD EPYC, Intel Xeon).", "r²SCAN+rVV10 single point on a slab, with a search for lower electronic states, 2 runs (54 to 63 atoms): 51 to 202 s each on 16 vCPUs (AMD EPYC, Intel Xeon).", "optB88-vdW single point on a slab, with a search for lower electronic states, 2 runs (54 to 63 atoms): 41 to 45 s each on 16 vCPUs (AMD EPYC, Intel Xeon).", "RPBE single point on a slab, with a search for lower electronic states, 2 runs (54 to 63 atoms): 41 to 68 s each on 16 vCPUs (AMD EPYC, Intel Xeon).", "rev-vdW-DF2 force constants of an adsorbate by finite differences in the DFT code, 2 runs (63 atoms): 287 to 532 s each on 16 vCPUs (Intel Xeon)."]}